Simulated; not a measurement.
{"formula": "KCuCrF6", "space_group": "P2_1/c", "property": "relaxed structure and formation energy", "method": {"name": "r²SCAN+U (U = 1 eV on Cr)", "program": "dft", "known_error": "On oxides and halides with a U in our tests, it missed measured formation enthalpies by 0.03 eV per atom and volumes by 1% on average. Its competing phases and elements may have used any of our builds. Put on one zero, their energies agreed within 0.13 meV per atom in nine of ten, but about one magnetic run in fifty ended in another state."}, "notes": ["A learned potential took the relaxation's first steps, and DFT finished it. No distortion of lower symmetry was looked for, except any that an order of spins or orbitals brings, so the crystal may be unstable against one.", "The hull is built from a list of measured and predicted phases of these elements, in the same method. Most of those were relaxed by a learned potential and then loosely by DFT, which in a few left the potential's cell as it was.", "The energies of the metals with a U, and of O₂, F₂ and Cl₂, each have a shift that is fitted to measured formation enthalpies.", "In our tests on fluorides of Cr and Co, the method favoured the metal's higher valence by about 0.2 eV per metal atom, which bears on the energy above the hull.", "A label such as Cr1 counts that element's sites, in the structure's order.", "The formation energy is relative to bcc K, fcc Cu, Cr's fitted energy and F₂'s fitted energy.", "Our list of phases has no other structure of this formula, so none was compared.", "Its gap is called direct or indirect in the zone of the magnetic cell, which is twice as large as the crystal's primitive cell and folds its bands.", "r²SCAN+U can choose the wrong magnetic order, or give one to a crystal that really has none."], "caution": "Some of these results are doubtful; see the notes after them.", "values": {"formation_energy_eV_per_atom": -2.696, "energy_above_hull_meV_per_atom": 0, "band_gap_eV": 1.31, "gap_is_direct": true, "least_direct_gap_eV": 1.31, "density_g_per_cm3": 3.68, "volume_Å3_per_atom": 13.45, "magnetic_order": "antiferromagnetic", "kind_of_order_is_decided_in_this_method": true, "net_moment_μB_per_formula_unit": 0.0, "dimensions_of_bonding": 3, "is_polar": false, "nearest_neighbours_Å": {"Cu–F": 1.88, "Cr–F": 1.89, "K–F": 2.79}, "neighbours": {"K": "10 F (9 at 2.79 to 2.97 and 1 at 3.49 Å) [2 more F at 3.59 to 3.69 Å]", "Cu": "6 F (4 at 1.88 to 2.01 and 2 at 2.28 to 2.29 Å)", "Cr1 and Cr2": "6 F at 1.89 to 1.92 Å [CrF₆ octahedron, angles 85 to 95°]", "F1 and F5": "1 Cr at 1.89 Å, 1 Cu at 2.28 to 2.29 Å (Cr–F–Cu 112 to 125°) and 2 K at 2.79 to 2.90 Å", "F2": "1 Cr at 1.91 Å, 1 Cu at 2.01 Å (Cr–F–Cu 135°) and 2 K at 2.85 and 2.97 Å", "F3": "2 Cr at 1.92 Å (143° apart) and 1 K at 2.94 Å", "F4": "2 Cu at 1.88 Å (128° apart) and 1 K at 2.85 Å", "F6": "1 Cr at 1.91 Å, 1 Cu at 1.98 Å (Cr–F–Cu 120°) and 2 K at 2.85 and 3.49 Å"}, "shortest_distances_of_other_pairs_Å": {"Cu–Cr": 3.37, "Cu–Cu": 3.37, "Cr–Cr": 3.64, "K–Cu": 3.66, "K–Cr": 3.86}, "lowest_mixture_of_other_formulas": [{"formula": "KCrF4", "space_group": "Pnma", "share_of_atoms": 0.667, "formation_energy_eV_per_atom": -3.113, "structure_is_from": "the Materials Project"}, {"formula": "CuF2", "space_group": "P2_1/c", "share_of_atoms": 0.333, "formation_energy_eV_per_atom": -1.847, "structure_is_from": "the Materials Project"}], "energy_above_that_mixture_meV_per_atom": -5}, "measured": ["Measured at an unlisted temperature: a = 7.256 Å, b = 9.933 Å, c = 6.750 Å and β = 92.61° (Kissel and Hoppe, Zeitschrift für anorganische und allgemeine Chemie 557, 161, 1988; COD 1538713). The relaxed volume is 0.3% smaller. In the measured cell, the relaxed fractional coordinates put every atom within 0.09 Å of its measured place.", "Measured: volume 13.50 Å³/atom (diffraction)."], "structure": {"cell": {"a": 7.285, "b": 9.916, "c": 6.717, "beta": 93.4}, "sites": [["K", "4e", 0.2424, 0.1139, 0.4987], ["Cu", "4e", 0.2525, 0.7349, 0.8227], ["Cr", "2a", 0, 0, 0], ["Cr", "2b", 0.5, 0, 0], ["F", "4e", 0.0254, 0.1683, 0.1312], ["F", "4e", 0.0745, 0.5869, 0.7448], ["F", "4e", 0.2456, 0.0188, 0.9127], ["F", "4e", 0.2442, 0.6676, 0.083], ["F", "4e", 0.4432, 0.5583, 0.7572], ["F", "4e", 0.4916, 0.6816, 0.4047]], "relaxed_in": "r²SCAN+U (U = 1 eV on Cr)", "before_relaxation": {"source": "a measured one from the Crystallography Open Database", "space_group": "P2_1/c", "cell": {"a": 7.256, "b": 9.933, "c": 6.75, "beta": 92.61}, "sites": [["K", "4e", 0.2429, 0.1156, 0.4956], ["Cu", "4e", 0.2534, 0.734, 0.8172], ["Cr", "2a", 0, 0, 0], ["Cr", "2b", 0.5, 0, 0], ["F", "4e", 0.0189, 0.1663, 0.1274], ["F", "4e", 0.0732, 0.5851, 0.7412], ["F", "4e", 0.2469, 0.0183, 0.9201], ["F", "4e", 0.2475, 0.671, 0.0783], ["F", "4e", 0.444, 0.5649, 0.7501], ["F", "4e", 0.4932, 0.6761, 0.3959]]}}, "notes_on_the_results": {"notes": ["Through its 6 F, Cu shares corners with 2 Cu (Cu–F–Cu 128°) and 4 Cr. Through its 6 F, each Cr shares corners with 4 Cu and 2 Cr (Cr–F–Cr 143°). That count leaves out K.", "The relaxed crystal is itself among the listed phases, one from the Materials Project, and the Materials Project or the COD lists a sample in its space group.", "In its magnetic order, a distortion shifts atoms by up to 0.02 Å, which is averaged out in the structure that is given. Before that averaging, half of Cu has 6 F (4 at 1.88 to 1.99 and 2 at 2.29 to 2.30 Å) and half has 6 F at 1.87 to 2.30 Å.", "Occupations of the d shells' natural orbitals, out of 1 for each spin, with U = 1 eV on Cr: Cr1, majority 0.97 × 3, 0.26, 0.22 and minority 0.21, 0.19, 0.10, 0.09, 0.08; Cr2, majority 0.97 × 3, 0.26, 0.23 and minority 0.21, 0.19, 0.10, 0.09, 0.08.", "The crystal has moments on Cu, which has no U, and in our tests on such compounds the gap in r²SCAN+U was typically a third of HSE06's."]}, "run_times": {"relaxation_and_ground_state": ["The learned potential PET-OMat, first guess at the structure, which DFT may not use (36 atoms): 13 s on 4 vCPUs (AMD EPYC).", "r²SCAN+U single point, 42 runs (spin-polarised): from 10 s (36 atoms, 24 k-points, light settings) to 2.9 min (72 atoms, 48 k-points) on 16 vCPUs (AMD EPYC), summing to 21 min.", "r²SCAN+U single point (36 atoms, 24 k-points, light settings): 31 s on 4 vCPUs (AMD EPYC).", "r²SCAN+U relaxation, 3 runs (spin-polarised): from 23 s (36 atoms, 24 k-points, 5 steps) to 75 s (72 atoms, 12 k-points, 5 steps) on 16 vCPUs (AMD EPYC), summing to 2.4 min.", "r²SCAN+U single point with band energies, 2 runs (72 atoms, 48 k-points, spin-polarised): 4.5 min (bands at 35 k-points) and 5.5 min (bands at 56 k-points) on 16 vCPUs (AMD EPYC).", "Together these used 9.0 vCPU-hours."]}}